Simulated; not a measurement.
{"formula": "Ba(O2)3", "space_group": "C2/c", "property": "surface energy and band edges", "of": {"face": "(2 2 -1)", "terminations": ["BaO, with O at 0.21 Å beneath it as cut", "O, with O at 1.25 Å beneath it as cut"]}, "method": {"name": "r²SCAN on a slab", "program": "dft"}, "notes": ["The cut breaks 12.7 Ba–O (2.67 to 3.07 Å) bonds per nm², for the two new faces together.", "The slab's two sides differ, so its energy and stress are their means, and any pair of numbers is in the order of the terminations.", "The slab is bare and stoichiometric. A learned potential (PET-OMat) chose its cut and starting positions, from which r²SCAN relaxed it, with its middle held.", "The remaining notes are on the crystal's structure and ground state.", "Where the moments lie on non-metals, the gap in r²SCAN can be far narrower than a hybrid functional's.", "r²SCAN can choose the wrong magnetic order, or give one to a crystal that really has none."], "caution": "Some of these results are doubtful; see the notes after them.", "values": {"mean_surface_energy_J_per_m2": null, "ionisation_energy_eV": null, "electron_affinity_eV": null}, "structure": {"cell": {"a": 9.587, "b": 5.94, "c": 8.001, "beta": 91.49}, "sites": [["Ba", "4e", 0, 0.2202, 0.25], ["O", "8f", 0.0429, 0.4344, 0.9582], ["O", "8f", 0.1601, 0.0601, 0.533], ["O", "8f", 0.2083, 0.1531, 0.6643]], "relaxed_in": "r²SCAN", "starting_structure": "a calculated one from the Materials Project", "slab": {"atoms": 112, "thickness_A": 19.3, "surface_cell": {"a": 5.64, "b": 16.85, "gamma": 82.6}}}, "ground_state": {"method": "r²SCAN", "program": "dft", "energy_above_hull_meV_per_atom": 76, "magnetic_order": "ferromagnetic"}, "notes_on_the_results": {"notes": ["More than 3.5 Å below the face, neighbouring atoms move 0.6 Å against each other as the slab relaxes, so it may no longer be a piece of this crystal. So its figures are unreliable, and none is given as a value.", "The remaining notes are on the crystal's structure and ground state.", "Another structure of this formula, one from the Materials Project in space group Pbca, lies 5 meV per atom below the crystal."], "on_the_method": {"known_error": "None applies, since it gives no value."}}, "run_times": {"this_property": ["The learned potential PET-OMat, first guess at the structure, which DFT may not use (14 atoms): 15 s on 4 vCPUs (Intel Xeon).", "The learned potential PET-OMat, screening and relaxations of candidate slabs, 4 runs: from 2.5 min (at most 96 atoms, 1 face) to 13 min (at most 96 atoms, 15 faces) on 16 vCPUs (Intel Xeon), summing to 24 min.", "r²SCAN relaxation in a fixed cell, 13 runs (spin-polarised, cell with vacuum): from 10 min (42 atoms, 12 k-points, 13 steps) to 2.7 h (98 atoms, 20 k-points, 16 steps) on 16 vCPUs, summing to 16 h.", "r²SCAN relaxation in a fixed cell, 4 runs (spin-polarised, cell with vacuum): from 3.4 h (112 atoms, 21 k-points, 37 steps) to 5.5 h (112 atoms, 21 k-points, 29 steps) on 32 vCPUs (AMD EPYC), summing to 18 h.", "r²SCAN single point, 11 runs (spin-polarised): from 18 s (14 atoms, 140 k-points) to 40 min (112 atoms, 10 k-points, cell with vacuum) on 16 vCPUs, summing to 2.1 h.", "r²SCAN single point, 9 runs (spin-polarised, cell with vacuum): from 13 min (70 atoms, 40 k-points) to 2.3 h (112 atoms, 40 k-points) on 32 vCPUs, summing to 8.9 h.", "r²SCAN relaxation in a fixed cell, unconverged, 4 runs (70 atoms, spin-polarised, cell with vacuum): from 89 min (9 k-points, 50 steps) to 3.7 h (20 k-points, 50 steps) on 16 vCPUs (AMD EPYC), summing to 11 h.", "r²SCAN relaxation in a fixed cell, with its SCF unconverged (70 atoms, 9 k-points, spin-polarised, cell with vacuum, 4 steps): 26 min on 16 vCPUs (Intel Xeon).", "r²SCAN single point with band energies, 2 runs (spin-polarised, cell with vacuum): 20 min (98 atoms, 42 k-points, bands at 17 k-points) and 80 min (112 atoms, 40 k-points, bands at 22 k-points) on 32 vCPUs (AMD EPYC).", "r²SCAN single point with band energies, 2 runs (14 atoms, bands at 1 k-point, spin-polarised): 11 s (36 k-points) and 17 s (75 k-points) on 4 vCPUs (AMD EPYC).", "HSE06 single point with band energies (14 atoms, 36 k-points, bands at 4 k-points, spin-polarised): 2.0 min on 16 vCPUs (AMD EPYC).", "HSE06 single point, unfinished (70 atoms, 8 k-points, spin-polarised, cell with vacuum): 5.1 h on 32 vCPUs (AMD EPYC).", "Together these used 1563 vCPU-hours.", "These runs were for 6 cuts of its faces together."]}}